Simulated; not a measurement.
{"formula": "Mo2PtC", "space_group": "P-3m1", "property": "electric field gradients and quadrupole couplings", "method": {"name": "r²SCAN", "program": "dft", "known_error": "These runs use's own PAW data, which differ from the ground state's."}, "notes": ["The gradients are for atoms at rest. Vzz is the tensor's principal value of largest size. A coupling is the size of eQVzz/h, for the isotope's tabulated quadrupole moment Q (Stone, IAEA, INDC(NDS)-0833, 2021).", "Spin–orbit coupling is left out, which can move the gradients at and beside Pt. In our tests it moved some heavy elements' by next to nothing, and Bi's in Bi₂Se₃ by over half.", "We haven't compared a gradient at Pt with measurement, so the known error doesn't cover it."], "caution": "Some of these results are doubtful; see the notes after them.", "values": {"sites": {"Mo": {"Vzz_1e21_V_per_m2": 3.11, "asymmetry": 0.0, "isotope": "95Mo", "quadrupole_coupling_size_MHz": 1.65, "highest_NQR_line_MHz": 0.496}, "Pt": {"Vzz_1e21_V_per_m2": -1.99, "asymmetry": 0.0, "Vzz_axis": "along c"}, "C": {"Vzz_1e21_V_per_m2": 0.27, "asymmetry": 0.0}}}, "structure": {"cell": {"a": 2.915, "c": 7.039}, "sites": [["Mo", "2d", "1/3", "2/3", 0.3192], ["Pt", "1a", 0, 0, 0], ["C", "1b", 0, 0, 0.5]], "relaxed_in": "r²SCAN", "starting_structure": "a calculated one from the Alexandria database"}, "ground_state": {"method": "r²SCAN", "program": "dft", "energy_above_hull_meV_per_atom": 109, "magnetic_order": "none"}, "notes_on_the_results": {"notes": ["At Pt, a coarser mesh of k-points changes the gradient by 5%.", "By Löwdin's projections in the DFT code, Pt's d orbitals hold 8.85 electrons, and dxy + dx²−y² − (dxz + dyz)/2 − dz² is +0.24, with z along the axis of Vzz. These counts move charge from anions to cations, so they compare only between sites with like neighbours, and to about 0.03 electron. A positive imbalance makes Vzz more positive, but uneven p orbitals, which aren't counted, often outweigh it.", "The gradient at Pt is what is left of large parts that cancel.", "At Mo and C, a coarser mesh of k-points may change the gradient by up to a quarter, or by 0.04 × 10²¹ V/m² where it is small."]}, "run_times": {"this_property": ["r²SCAN single point with electric field gradients (4 atoms, 19,773 k-points): 62 s on 4 vCPUs (Intel Xeon).", "r²SCAN single point with electric field gradients on a coarser k-mesh as a check (4 atoms, 9,000 k-points): 30 s on 4 vCPUs (Intel Xeon).", "r²SCAN single point (4 atoms, 4,608 k-points): 24 s on 4 vCPUs (Intel Xeon).", "Together these used 7.7 vCPU-minutes."]}}